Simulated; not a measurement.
{"formula": "Cr2Rh8Pt", "space_group": "C2/m", "property": "Bader charges", "method": {"name": "r²SCAN, with Bader's analysis of the density", "program": "our DFT code", "known_error": "In our tests on over 100 crystals, our DFT code's and VASP's mean charges of an element differed by 0.01 e in the median, and by about 0.3 e at most, in perchlorates, where our DFT code's match a calculation with all the electrons."}, "notes": ["Sites are numbered by element in the order of the structure's list, and are given only where an element's atoms differ by 0.05 e or more.", "A Bader charge is not an oxidation state: in a salt it's usually smaller, and in an alloy it also counts how the atoms share the space.", "Our own script averages the atoms' charges, and gives any maximum of the density on a bond between two like atoms of a non-metal or metalloid to those atoms.", "Electrons between the atoms, as in an electride, count as an atom's unless the density has a maximum there.", "The values leave out spin–orbit coupling.", "The remaining notes are on the crystal's structure and ground state.", "r²SCAN puts the magnetic metals Cr, Fe and Co too low in energy beside many of their compounds, so one that has been made can seem unstable, most of all where that element is among its competing phases.", "r²SCAN can give a metal moments that are too large, or that the real one lacks, and can choose the wrong order."], "values": {"mean_charges_e": {"Cr": 0.94, "Rh": -0.19, "Pt": -0.35}, "charges_of_unlike_sites_e": {"Rh1": -0.25, "Rh2": -0.21, "Rh3": -0.24, "Rh4": -0.07}, "mean_basin_volumes_Å3": {"Cr": 9.8, "Rh": 14.5, "Pt": 16.0}}, "structure": {"cell": {"a": 13.678, "b": 3.81, "c": 6.02, "beta": 105.51}, "sites": [["Cr", "4i", 0.2724, 0, 0.3587], ["Rh", "4i", 0.0954, 0, 0.4557], ["Rh", "4i", 0.1824, 0, 0.9077], ["Rh", "4i", 0.359, 0, 0.8087], ["Rh", "4i", 0.4522, 0, 0.2774], ["Pt", "2a", 0, 0, 0]], "relaxed_in": "r²SCAN", "starting_structure": "a calculated one from the Alexandria database"}, "ground_state": {"method": "r²SCAN", "program": "our DFT code", "energy_above_hull_meV_per_atom": 49, "magnetic_order": "antiferromagnetic"}, "run_times": {"this_property": ["Our DFT code, r²SCAN single point with Bader charges (11 atoms, 588 k-points, spin-polarised): 2.4 min on 16 vCPUs (Intel Xeon)."]}}